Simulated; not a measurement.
{"formula": "Sr8V6O19", "space_group": "C2", "property": "electronic permittivity and Born charges", "method": {"name": "HSE06 perturbation theory, with the ions held, on the structure from r²SCAN+U (U = 1 eV on V), in its magnetic order and averaged over that order's domains", "program": "dft", "known_error": "In our tests of HSE06 on 15 magnetic insulators, beside four in which it gave no value or didn't finish, the electronic permittivity was typically 6% from the measured one, and no crystal's mean error was much over 10%, except in two compounds of Eu, whose values were 20 and 51% too high."}, "notes": ["The indices and the reflectance, at normal incidence, hold well below the gap and above the vibrations, and the polarisability is by Clausius and Mossotti's relation. A single permittivity is a mean over directions, and the single index and the reflectance follow from the mean electronic permittivity. The principal indices are listed lowest first, and the birefringence is their spread.", "Tensors have x along a and y in the plane of a and b, and a Born tensor is that of the atom at its site's listed position, with a row for each direction of the field. An element's sites are numbered in the structure's order.", "The structure's stability wasn't tested in HSE06.", "The remaining notes are on the crystal's structure and ground state.", "In our tests on oxides, the gap in r²SCAN with a U missed measured ones by 0.5 eV on average, and was about as often too wide as too narrow.", "r²SCAN+U can choose the wrong magnetic order, or give one to a crystal that really has none.", "With a U, an order of the d orbitals can distort a crystal far more than it really does."], "caution": "Some of these results are doubtful; see the notes after them.", "values": {"electronic_permittivity": 4.9, "refractive_index": 2.21, "principal_refractive_indices": [2.19, 2.197, 2.253], "birefringence": 0.063, "reflectance_below_the_gap": 0.143, "electronic_polarisability_Å3_per_formula_unit": 57.0, "electronic_permittivity_tensor": [[4.95, 0, 0.12], [0, 4.79, 0], [0.12, 0, 4.95]], "born_charges_e": [{"site": "Sr1", "mean": 2.45, "tensor": [[2.65, 0, -0.08], [0, 2.28, 0], [0.12, 0, 2.43]]}, {"site": "Sr2", "mean": 2.62, "tensor": [[2.51, 0, -0.06], [0, 3.05, 0], [0.09, 0, 2.3]]}, {"site": "Sr3", "mean": 2.63, "tensor": [[2.32, 0, 0.07], [0, 3.16, 0], [0, 0, 2.41]]}, {"site": "Sr4", "mean": 2.45, "tensor": [[2.46, 0, 0.09], [0, 2.58, 0], [-0.08, 0, 2.31]]}, {"site": "Sr5", "mean": 2.62, "tensor": [[2.41, 0, 0], [0, 3.15, 0], [0.08, 0, 2.31]]}, {"site": "Sr6", "mean": 2.45, "tensor": [[2.31, 0, -0.08], [0, 2.58, 0], [0.08, 0, 2.46]]}, {"site": "Sr7", "mean": 2.45, "tensor": [[2.43, 0, 0.11], [0, 2.27, 0], [-0.08, 0, 2.65]]}, {"site": "Sr8", "mean": 2.63, "tensor": [[2.33, 0, 0.1], [0, 3.0, 0], [-0.06, 0, 2.56]]}, {"site": "V1", "mean": 3.94, "tensor": [[3.82, 0, -0.98], [0, 4.21, 0], [-0.98, 0, 3.79]]}, {"site": "V2", "mean": 5.79, "tensor": [[5.48, 0, 0.06], [0, 6.42, 0], [0.06, 0, 5.48]]}, {"site": "V3", "mean": 5.93, "tensor": [[6.6, 0, 0.86], [0, 4.54, 0], [0.87, 0, 6.65]]}, {"site": "V4", "mean": 3.53, "tensor": [[3.53, 0, -1.05], [0, 3.56, 0], [-1.04, 0, 3.5]]}, {"site": "V5", "mean": 5.01, "tensor": [[6.21, 0, 0.17], [0, 2.62, 0], [0.18, 0, 6.19]]}, {"site": "V6", "mean": 4.34, "tensor": [[5.16, 0, 0.06], [0, 2.72, 0], [0.06, 0, 5.14]]}, {"site": "O1", "mean": -2.74, "tensor": [[-2.0, 0, 0.11], [0, -4.25, 0], [0.11, 0, -1.99]]}, {"site": "O2", "mean": -2.59, "tensor": [[-1.83, 0, 0.1], [0, -4.12, 0], [0.1, 0, -1.83]]}, {"site": "O3", "mean": -2.71, "tensor": [[-1.79, 0, -0.04], [0, -4.55, 0], [-0.04, 0, -1.79]]}, {"site": "O4", "mean": -2.56, "tensor": [[-1.83, 0, -0.05], [0, -4.03, 0], [-0.05, 0, -1.81]]}, {"site": "O5", "mean": -2.63, "tensor": [[-1.84, 0, 0.09], [0, -4.17, 0], [0.09, 0, -1.87]]}, {"site": "O6", "mean": -2.34, "tensor": [[-1.7, 0, 0.09], [0, -3.62, 0], [0.09, 0, -1.71]]}, {"site": "O7", "mean": -1.91, "tensor": [[-1.44, 0, 0.03], [0, -2.83, 0], [0.03, 0, -1.44]]}, {"site": "O8", "mean": -2.52, "tensor": [[-3.02, -0.37, -1.21], [-0.39, -1.51, -0.39], [-1.21, -0.37, -3.03]]}, {"site": "O9", "mean": -2.69, "tensor": [[-3.22, 0.1, -1.35], [0.11, -1.61, 0.11], [-1.34, 0.09, -3.25]]}, {"site": "O10", "mean": -2.58, "tensor": [[-3.15, 0.2, -1.48], [0.61, -1.4, 0.62], [-1.48, 0.2, -3.17]]}, {"site": "O11", "mean": -2.53, "tensor": [[-3.13, 0.23, 1.44], [0.4, -1.37, -0.4], [1.44, -0.23, -3.1]]}, {"site": "O12", "mean": -2.69, "tensor": [[-3.2, -0.13, 1.42], [-0.27, -1.68, 0.27], [1.41, 0.13, -3.18]]}, {"site": "O13", "mean": -2.67, "tensor": [[-3.17, 0.05, 1.37], [-0.01, -1.71, 0], [1.37, -0.07, -3.15]]}]}, "structure": {"cell": {"a": 5.508, "b": 27.865, "c": 5.508, "beta": 90.47}, "sites": [["Sr", "2a", 0, 0, 0], ["Sr", "2a", 0, 0.1324, 0], ["Sr", "2a", 0, 0.7281, 0], ["Sr", "2a", 0, 0.8626, 0], ["Sr", "2b", 0, 0.229, 0.5], ["Sr", "2b", 0, 0.3627, 0.5], ["Sr", "2b", 0, 0.4995, 0.5], ["Sr", "2b", 0, 0.6303, 0.5], ["V", "2a", 0, 0.2924, 0], ["V", "2a", 0, 0.4273, 0], ["V", "2a", 0, 0.57, 0], ["V", "2b", 0, 0.0729, 0.5], ["V", "2b", 0, 0.7849, 0.5], ["V", "2b", 0, 0.9385, 0.5], ["O", "2a", 0, 0.2222, 0], ["O", "2a", 0, 0.3623, 0], ["O", "2a", 0, 0.4928, 0], ["O", "2a", 0, 0.64, 0], ["O", "2b", 0, 0.1413, 0.5], ["O", "2b", 0, 0.7193, 0.5], ["O", "2b", 0, 0.9994, 0.5], ["O", "4c", 0.2314, 0.7977, 0.7304], ["O", "4c", 0.2394, 0.5674, 0.2387], ["O", "4c", 0.2404, 0.9246, 0.7403], ["O", "4c", 0.2405, 0.9245, 0.2597], ["O", "4c", 0.247, 0.7938, 0.2519], ["O", "4c", 0.2483, 0.0669, 0.2524]], "relaxed_in": "r²SCAN+U (U = 1 eV on V)", "starting_structure": "a calculated one from the Materials Project"}, "ground_state": {"method": "r²SCAN+U", "program": "dft", "energy_above_hull_meV_per_atom": 6, "magnetic_order": "ferrimagnetic"}, "notes_on_the_results": {"notes": ["Where the gap without exact exchange is narrow or closed, as it is here, HSE06's electronic permittivity can be far off.", "The remaining notes are on the crystal's structure and ground state.", "The crystal's relaxation began in space group Amm2 with 33 atoms in the primitive cell, and didn't keep that symmetry."]}, "run_times": {"this_property": ["HSE06 single point (33 atoms, 24 k-points, spin-polarised): 86 min on 16 vCPUs (Intel Xeon).", "HSE06 DFPT permittivity and Born charges with their ground state (33 atoms, 24 k-points, further k-points of its own for the field's response, spin-polarised): 50 min on 32 vCPUs (Intel Xeon).", "Together these used 49 vCPU-hours."]}}